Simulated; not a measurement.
{"formula": "YSc3O6", "space_group": "Ia-3", "property": "a calculation that gave no result", "of": {"calculation": "band gap's change with temperature"}, "method": {"name": "the non-adiabatic theory of Allen, Heine and Cardona, with r²SCAN's electrons and harmonic phonons from displaced atoms in a supercell", "program": "VASP 6.6.1, and our DFT code for the ground state and the response to a field"}, "notes": ["The remaining notes are on the crystal's structure and ground state.", "The gap in r²SCAN is typically 20 to 30% too narrow, by our tests."], "structure": {"cell": {"a": 10.032}, "sites": [["Y", "8a", 0, 0, 0], ["Sc", "24d", 0.2804, 0, 0.25], ["O", "48e", 0.1022, 0.1484, 0.6318]], "relaxed_in": "r²SCAN", "starting_structure": "an ordered model of a disordered alloy, made by putting other elements into a structure from the Materials Project or the Crystallography Open Database and relaxing it with the learned potential PET-OMat"}, "ground_state": {"method": "r²SCAN", "program": "our DFT code", "energy_above_hull_meV_per_atom": 33, "magnetic_order": "none"}, "notes_on_the_results": {"notes": ["It was stopped before it finished."]}, "run_times": {"this_calculation": ["Our DFT code, r²SCAN single point (40 atoms, 3×3×3 k-mesh): 12 s on 4 vCPUs (AMD EPYC).", "Our DFT code, r²SCAN DFPT permittivity and Born charges with their ground state (40 atoms, 3×3×3 k-mesh, further k-points of its own for the field's response): 27 s on 16 vCPUs (AMD EPYC)."]}}